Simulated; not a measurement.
{"formula": "TiTa2W5", "space_group": "I4/mmm", "property": "relaxed structure and formation energy", "method": {"name": "r²SCAN", "program": "dft", "known_error": "On alloys and other crystals with few anions or none in our tests, it missed measured formation enthalpies by 0.05 eV per atom and volumes by 1.5% on average. Its competing phases and elements may have used any of our builds. Put on one zero, their energies agreed within 0.13 meV per atom in nine of ten, but about one magnetic run in fifty ended in another state."}, "notes": ["A learned potential took the relaxation's first steps, and DFT finished it. No distortion of lower symmetry was looked for, except any that an order of spins or orbitals brings, so the crystal may be unstable against one.", "The values with spin–orbit coupling rest on a further run, with no atom moved. All the others leave it out.", "The hull is built from a list of measured and predicted phases of these elements, in the same method. Most of those were relaxed by a learned potential and then loosely by DFT, which in a few left the potential's cell as it was.", "In our tests the cohesive energies of 22 transition metals missed by 0.4 eV per atom on average, and a compound carries its elements' errors in proportion.", "The states at the Fermi level are averaged over about 0.1 eV.", "A label such as W1 counts that element's sites, in the structure's order.", "The formation energy is relative to ω-Ti (lower in r²SCAN than its usual form), bcc Ta and bcc W.", "Our list of phases has no other structure of this formula, so none was compared."], "structure": {"cell": {"a": 6.385, "c": 6.4}, "sites": [["Ti", "2a", 0, 0, 0], ["Ta", "4c", 0, 0.5, 0], ["W", "2b", 0, 0, 0.5], ["W", "8f", 0.25, 0.25, 0.25]], "relaxed_in": "r²SCAN", "before_relaxation": {"source": "a calculated one from the Alexandria database", "space_group": "I4/mmm", "cell": {"a": 6.413, "c": 6.423}, "sites": [["Ti", "2a", 0, 0, 0], ["Ta", "4c", 0, 0.5, 0], ["W", "2b", 0, 0, 0.5], ["W", "8f", 0.25, 0.25, 0.25]]}}, "values": {"formation_energy_eV_per_atom": -0.049, "energy_above_hull_meV_per_atom": 54, "cohesive_energy_eV_per_atom": 7.6, "band_gap_eV": 0.0, "states_at_fermi_level_per_eV_per_atom": 0.84, "unenhanced_sommerfeld_coefficient_mJ_per_K2_per_mol_of_atoms": 1.97, "density_g_per_cm3": 16.92, "volume_Å3_per_atom": 16.31, "magnetic_order": "none", "formation_energy_with_spin_orbit_eV_per_atom": -0.045, "band_gap_with_spin_orbit_eV": 0.0, "states_at_fermi_level_with_spin_orbit_per_eV_per_atom": 0.85, "dimensions_of_bonding": 3, "is_polar": false, "nearest_neighbours_Å": {"Ta–W": 2.77, "Ti–W": 2.77, "W–W": 2.77}, "neighbours": {"Ti": "10 W (8 at 2.77 and 2 at 3.20 Å) and 4 Ta at 3.19 Å", "Ta": "10 W (8 at 2.77 and 2 at 3.19 Å), 2 Ti at 3.19 Å and 2 Ta at 3.20 Å", "W1": "8 W at 2.77 Å, 4 Ta at 3.19 Å and 2 Ti at 3.20 Å", "W2": "2 Ti at 2.77 Å, 4 Ta at 2.77 Å and 8 W (2 at 2.77, 4 at 3.19 and 2 at 3.20 Å)"}, "lowest_mixture_of_other_formulas": [{"formula": "TaW2", "space_group": "I4/mmm", "share_of_atoms": 0.75, "formation_energy_eV_per_atom": -0.119, "structure_is_from": "OQMD"}, {"formula": "TiW4", "space_group": "R-3m", "share_of_atoms": 0.156, "formation_energy_eV_per_atom": -0.085, "structure_is_from": "our own calculations"}, {"formula": "Ti", "share_of_atoms": 0.094}], "energy_above_that_mixture_meV_per_atom": 54}, "notes_on_the_results": {"notes": ["No lower state came from starting with parallel or opposed spins."]}, "run_times": {"relaxation_and_ground_state": ["The learned potential PET-MAD, first guess at the structure, which DFT may not use (8 atoms): 18 s on 4 vCPUs (AMD EPYC).", "r²SCAN single point, 7 runs: from 9 s (8 atoms, 256 k-points, light settings) to 39 s (8 atoms, 9×9×9 k-mesh) on 4 vCPUs (Intel Xeon), summing to 2.4 min.", "r²SCAN single point, 2 runs (16 atoms, 128 k-points, spin-polarised, light settings): 13 to 23 s each on 16 vCPUs (Intel Xeon).", "r²SCAN relaxation (8 atoms, 256 k-points, 5 steps): 35 s on 4 vCPUs (Intel Xeon).", "r²SCAN single point with band energies (8 atoms, 7×7×7 k-mesh, bands at 163 k-points): 27 s on 4 vCPUs (Intel Xeon).", "r²SCAN single point with density of states (8 atoms, 6×6×6 k-mesh, 12×12×12 k-mesh for the density of states): 36 s on 4 vCPUs (Intel Xeon).", "r²SCAN+SOC single point with density of states (8 atoms, 6×6×6 k-mesh, 12×12×12 k-mesh for the density of states): 25 s on 16 vCPUs (Intel Xeon).", "Together these used 34 vCPU-minutes."]}}